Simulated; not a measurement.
{"formula": "RbFeF4", "space_group": "Pbcm", "property": "refractive index and optical absorption", "method": {"name": "r²SCAN+U by independent particles, moved to HSE06's gap, without excitons, local fields, phonons or spin–orbit coupling", "program": "dft", "known_error": "We have no test on magnets, and in our tests on 54 other crystals with direct gaps over 1.2 eV, it missed the refractive index measured below the gap by 3% on average."}, "notes": ["In a magnet one shift for all transitions is crude, and those within an ion's own shell, which colour many such crystals, are missing.", "The onsets share the error of HSE06's gap. In our tests on 44 magnetic insulators of 3d metals, HSE06 missed the measured gap, mostly an edge of absorption, by 0.7 eV on average, and was usually too wide.", "The remaining notes are on the crystal's structure and ground state.", "In our tests on five chlorides and bromides, the gap in r²SCAN with a U was up to 1.5 eV too narrow. We have tested no fluoride, whose gap may be several eV too narrow.", "r²SCAN+U can choose the wrong magnetic order, or give one to a crystal that really has none."], "structure": {"cell": {"a": 6.206, "b": 7.67, "c": 7.715}, "sites": [["Rb", "4d", 0.4864, 0.2053, 0.25], ["Fe", "4a", 0, 0, 0], ["F", "4c", 0.0875, 0.25, 0], ["F", "4d", 0.069, 0.514, 0.25], ["F", "8e", 0.2873, 0.5568, 0.5463]], "relaxed_in": "r²SCAN+U (U = 2.5 eV on Fe)", "starting_structure": "a measured one from the Crystallography Open Database"}, "values": {"refractive_index_at_long_wavelengths": 1.52, "electronic_permittivity": 2.32, "refractive_index_at_589_nm": 1.54, "refractive_index_at_589_nm_by_polarisation": {"along a": 1.57, "along b": 1.52, "along c": 1.53}, "birefringence_at_long_wavelengths": 0.038, "birefringence_at_589_nm": 0.042, "abbe_number": 42, "onset_of_direct_absorption_at_1_per_μm_eV": 5.08, "onset_above_band_gap_eV": 0.2, "onset_of_direct_absorption_at_10_per_μm_eV": 5.68, "direct_absorption_at_589_nm_per_μm": 0, "efficiency_of_an_ideal_solar_cell_0.5_μm_thick_by_direct_absorption_percent": 0.0}, "ground_state": {"method": "r²SCAN+U", "program": "dft", "energy_above_hull_meV_per_atom": 0, "magnetic_order": "antiferromagnetic"}, "notes_on_the_results": {"notes": ["Every transition is moved up by 1.31 eV, which makes the least direct gap 4.88 eV, as in HSE06. That is also its band gap.", "The transition across r²SCAN+U's least direct gap is forbidden or nearly so: its Kane energy 2|p|²/m is under 0.01 eV. The first transition at that point whose mean Kane energy is 1 eV or more lies 0.81 eV higher.", "The polarisations' onsets lie close together: their spread, from where one reaches 1 per μm to where all do, is 0.01 eV.", "Up to 12 eV, the mean ε₂, smoothed by 0.1 eV, has 6 peaks, of which the lowest in energy and the most prominent are 0.24 at 5.2 eV, 2.0 at 6.4 eV, 1.5 at 8.2 eV and 0.66 at 9.0 eV."]}, "run_times": {"this_property": ["HSE06 single point with band energies (48 atoms, 8 k-points, bands at 4 k-points, spin-polarised): 52 s on 32 vCPUs (AMD EPYC).", "r²SCAN+U single point with independent-particle optics (48 atoms, 75 k-points, 404 bands, k·p interpolation between the k-points, spin-polarised): 3.4 min on 16 vCPUs (AMD EPYC).", "r²SCAN+U single point with independent-particle optics (48 atoms, 75 k-points, 1 k-point for the optics, 126 empty bands, spin-polarised): 77 s on 16 vCPUs (AMD EPYC).", "Together these used 1.7 vCPU-hours."]}}